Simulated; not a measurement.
{"formula": "PdHfSe2", "space_group": "P2_1/c", "property": "relaxed structure and formation energy", "method": {"name": "r²SCAN+rVV10", "program": "dft", "known_error": "On layered crystals in our tests, it missed measured formation enthalpies by 0.08 eV per atom and volumes by 1.9% on average. Its competing phases and elements may have used any of our builds. Put on one zero, their energies agreed within 0.13 meV per atom in nine of ten, but about one magnetic run in fifty ended in another state."}, "notes": ["The values with spin–orbit coupling rest on a further run, with no atom moved. All the others leave it out.", "The hull is built from a list of measured and predicted phases of these elements, in the same method. Most of those were relaxed by a learned potential and then loosely by DFT, which in a few left the potential's cell as it was.", "In our tests the cohesive energies of 22 transition metals missed by 0.4 eV per atom on average, and a compound carries its elements' errors in proportion.", "A label such as Se1 counts that element's sites, in the structure's order.", "The formation energy is relative to fcc Pd (ferromagnetic in r²SCAN+rVV10, unlike the real metal; the moments lower that metal by about 10 meV per Pd atom), hcp Hf and trigonal Se.", "Our list of phases has no other structure of this formula, so none was compared."], "caution": "Some of these results are doubtful; see the notes after them.", "structure": {"cell": {"a": 7.533, "b": 6.714, "c": 8.279, "beta": 117.64}, "sites": [["Pd", "4e", 0.1126, 0.1634, 0.0598], ["Hf", "4e", 0.0476, 0.5495, 0.8156], ["Se", "4e", 0.2236, 0.7048, 0.1688], ["Se", "4e", 0.318, 0.2324, 0.3955]], "relaxed_in": "r²SCAN+rVV10", "before_relaxation": {"source": "a guess, made by putting other elements into a known structure and scaling its cell", "space_group": "P2_1/c", "cell": {"a": 8.359, "b": 6.619, "c": 8.178, "beta": 116.14}, "sites": [["Pd", "4e", 0.1031, 0.1589, 0.0605], ["Hf", "4e", 0.0257, 0.5348, 0.8095], ["Se", "4e", 0.2187, 0.7315, 0.1574], ["Se", "4e", 0.3023, 0.2418, 0.4001]]}}, "values": {"formation_energy_eV_per_atom": -1.017, "energy_above_hull_meV_per_atom": 170, "cohesive_energy_eV_per_atom": 5.15, "band_gap_eV": 0.51, "gap_is_direct": true, "least_direct_gap_eV": 0.51, "density_g_per_cm3": 7.93, "volume_Å3_per_atom": 23.18, "magnetic_order": "none", "formation_energy_with_spin_orbit_eV_per_atom": -1.014, "band_gap_with_spin_orbit_eV": 0.5, "least_direct_gap_with_spin_orbit_eV": 0.5, "dimensions_of_bonding": 2, "is_polar": false, "nearest_neighbours_Å": {"Pd–Se": 2.52, "Hf–Se": 2.63}, "neighbours": {"Pd": "4 Se (2 at 2.52, 1 at 2.59 and 1 at 3.21 Å), 1 Pd at 2.67 Å and 4 Hf at 2.72 to 3.18 Å [1 more Se at 3.75 Å]", "Hf": "5 Se at 2.63 to 2.88 Å, 4 Pd at 2.72 to 3.18 Å and 3 Hf (2 at 3.50 and 1 at 3.51 Å)", "Se1": "2 Pd at 2.52 and 3.21 Å and 3 Hf (1 at 2.71, 1 at 2.73 and 1 at 2.79 Å)", "Se2": "2 Pd at 2.52 and 2.59 Å and 2 Hf at 2.63 and 2.88 Å"}, "lowest_mixture_of_other_formulas": [{"formula": "HfSe2", "space_group": "P-3m1", "share_of_atoms": 0.647, "formation_energy_eV_per_atom": -1.545, "structure_is_from": "the Materials Project"}, {"formula": "HfPd5", "space_group": "Cmmm", "share_of_atoms": 0.206, "formation_energy_eV_per_atom": -0.646, "structure_is_from": "the Materials Project"}, {"formula": "Pd17Se15", "space_group": "Pm-3m", "share_of_atoms": 0.147, "formation_energy_eV_per_atom": -0.371, "structure_is_from": "the Materials Project"}], "energy_above_that_mixture_meV_per_atom": 170}, "notes_on_the_results": {"notes": ["DFT reaches this structure both by itself and after a learned potential has taken the relaxation's first steps. No distortion of lower symmetry was looked for, except any that an order of spins or orbitals brings, so the crystal may be unstable against one.", "With a gap as narrow as this crystal's, r²SCAN+rVV10 can put the wrong valley lowest, as it does in Ge.", "Through its 4 Se, Pd shares edges with 1 Pd and 4 Hf, and corners with 2 Pd (Pd–Se–Pd 115°) and 2 Hf. Through its 5 Se, Hf shares edges with 4 Pd and 3 Hf, and corners with 2 Pd and 2 Hf (Hf–Se–Hf 127°).", "The strongest bonds, judged by their lengths, form layers, and the shortest contact between those is Se–Se at 3.68 Å.", "No moments survive from a start with parallel spins.", "The band gap is direct, at Γ.", "At its size, the gap in r²SCAN+rVV10 is typically 20 to 40% too narrow, by our tests, and can be under half the real one."]}, "run_times": {"relaxation_and_ground_state": ["The learned potential PET-MAD, first guess at the structure, which DFT may not use (16 atoms): 13 s on 4 vCPUs (AMD EPYC).", "r²SCAN+rVV10 single point, 3 runs (16 atoms): from 13 s (30 k-points, spin-polarised) to 16 s (128 k-points) on 16 vCPUs (AMD EPYC), summing to 45 s.", "r²SCAN+rVV10 single point, 2 runs (16 atoms): 17 s (36 k-points) and 27 s (24 k-points, spin-polarised) on 4 vCPUs (AMD EPYC).", "r²SCAN+rVV10 relaxation, 4 runs (16 atoms): from 14 s (30 k-points, 6 steps) to 29 s (60 k-points, 9 steps) on 16 vCPUs (AMD EPYC), summing to 78 s.", "r²SCAN+rVV10 single point with band energies, 2 runs (16 atoms, 64 k-points): 12 s (bands at 5 k-points) and 26 s (bands at 120 k-points) on 16 vCPUs (AMD EPYC).", "r²SCAN+rVV10+SOC single point with band energies (16 atoms, 36 k-points, bands at 13 k-points): 27 s on 16 vCPUs (AMD EPYC).", "Together these used 54 vCPU-minutes."]}}